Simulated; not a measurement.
{"formula": "V2Pd8Cu", "space_group": "C2/m", "property": "plasma frequency and Fermi velocity", "method": {"name": "r²SCAN", "program": "The DFT code and BoltzTraP2 26.3.1", "known_error": "In our tests on 28 metals, its plasma frequencies missed the measured ones by 13% in the median and were mostly too high, most of all in the magnets Fe and FeSn, at 1.7 and 2.6 times the measured."}, "notes": ["BoltzTraP2 interpolated the bands from 2799 irreducible k-points. The sums over the Fermi surface are at 300 K, without spin–orbit coupling. The plasma frequency is Drude's, unscreened. All electrons are taken to have one mean free path λ, which isn't calculated. Correlations that make electrons heavier are left out.", "These are the figures of the magnetic order that is given, and can change much with that order.", "The remaining notes are on the crystal's structure and ground state.", "r²SCAN can give a metal moments that are too large, or that the real one lacks, and can choose the wrong order."], "caution": "The crystal's structure or ground state is in some doubt; see the notes after the results.", "values": {"plasma_frequency_eV": 3.26, "rms_fermi_velocity_1e5_m_per_s": 2.8, "resistivity_times_mean_free_path_1e-16_ohm_m2": 15.1, "lowest_plasma_frequency_eV": 3.03, "highest_plasma_frequency_eV": 3.61, "resistivity_times_mean_free_path_along_best_axis_1e-16_ohm_m2": 13.0, "resistivity_times_mean_free_path_along_worst_axis_1e-16_ohm_m2": 17.4, "spin_polarisation_of_current_percent": -23}, "structure": {"cell": {"a": 13.776, "b": 3.92, "c": 6.105, "beta": 105.79}, "sites": [["V", "4i", 0.2752, 0, 0.3536], ["Pd", "4i", 0.0976, 0, 0.4576], ["Pd", "4i", 0.1798, 0, 0.9163], ["Pd", "4i", 0.357, 0, 0.8032], ["Pd", "4i", 0.4548, 0, 0.2691], ["Cu", "2a", 0, 0, 0]], "relaxed_in": "r²SCAN", "starting_structure": "a calculated one from the Alexandria database"}, "ground_state": {"method": "r²SCAN", "program": "dft", "energy_above_hull_meV_per_atom": 31, "magnetic_order": "ferromagnetic", "kind_of_order_is_decided_in_this_method": false}, "notes_on_the_results": {"notes": ["The plasma frequency is 3.61 eV at 12° from c, 3.12 along b and 3.03 at 12° from the normal to the bc plane, with a root mean square of 3.26.", "The resistivity times λ is 13.0 × 10⁻¹⁶ Ω m² at 11° from c, 15.3 along b and 17.4 at 11° from the normal to the bc plane, with a harmonic mean of 15.1.", "The mean plasma frequency is 2.03 eV for the majority spin and 2.55 eV for the minority spin, which add in squares. In these sums the two spins have 0.52 and 0.23 states per eV and atom, with root-mean-square velocities of 2.09 and 4.00 × 10⁵ m/s. With one relaxation time, the current's spin polarisation is 23%, in favour of the minority spin.", "The remaining notes are on the crystal's structure and ground state.", "The magnetic order is undecided, since the lowest states are too close to rank with confidence."]}, "run_times": {"this_property": ["r²SCAN single point with band energies, 16 runs (11 atoms, 768 k-points, spin-polarised): from 42 s (bands at 350 k-points) to 1.9 min (bands at 128 k-points) on 16 vCPUs, summing to 16 min.", "BoltzTraP2, band interpolation and Boltzmann transport, 4 runs (11 atoms): from 8 s (16 bands, 128 irreducible k-points) to 67 s (16 bands, 2,799 irreducible k-points) on 4 vCPUs (AMD EPYC), summing to 93 s.", "Together these used 4.4 vCPU-hours."]}}